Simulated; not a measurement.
{"formula": "MoNiP2", "space_group": "Pnma", "property": "relaxed structure and formation energy", "method": {"name": "r²SCAN", "program": "dft", "known_error": "On compounds other than oxides and halides in our tests, it missed measured formation enthalpies by 0.06 eV per atom and volumes by 1.6% on average. Its competing phases and elements may have used any of our builds. Put on one zero, their energies agreed within 0.13 meV per atom in nine of ten, but about one magnetic run in fifty ended in another state."}, "notes": ["A learned potential took the relaxation's first steps, and DFT finished it. No distortion of lower symmetry was looked for, except any that an order of spins or orbitals brings, so the crystal may be unstable against one.", "The hull is built from a list of measured and predicted phases of these elements, in the same method. Most of those were relaxed by a learned potential and then loosely by DFT, which in a few left the potential's cell as it was.", "In our tests the cohesive energies of 22 transition metals missed by 0.4 eV per atom on average, and a compound carries its elements' errors in proportion.", "The states at the Fermi level are averaged over about 0.1 eV.", "A label such as P1 counts that element's sites, in the structure's order.", "The formation energy is relative to bcc Mo, ferromagnetic fcc Ni and black P (measured enthalpies usually start from red P or else from white P, which lies higher)."], "structure": {"cell": {"a": 5.468, "b": 3.216, "c": 11.863}, "sites": [["Mo", "4c", 0.0136, 0.25, 0.167], ["Ni", "4c", 0.0218, 0.25, 0.4135], ["P", "4c", 0.1431, 0.25, 0.6934], ["P", "4c", 0.1951, 0.25, 0.9659]], "relaxed_in": "r²SCAN", "before_relaxation": {"source": "a calculated one from the Alexandria database", "space_group": "Pnma", "cell": {"a": 5.513, "b": 3.227, "c": 11.913}, "sites": [["Mo", "4c", 0.0135, 0.25, 0.1671], ["Ni", "4c", 0.0243, 0.25, 0.4135], ["P", "4c", 0.1439, 0.25, 0.6935], ["P", "4c", 0.1923, 0.25, 0.9666]]}}, "values": {"formation_energy_eV_per_atom": -0.537, "energy_above_hull_meV_per_atom": 91, "cohesive_energy_eV_per_atom": 4.8, "band_gap_eV": 0.0, "states_at_fermi_level_per_eV_per_atom": 0.37, "unenhanced_sommerfeld_coefficient_mJ_per_K2_per_mol_of_atoms": 0.88, "density_g_per_cm3": 6.89, "volume_Å3_per_atom": 13.04, "magnetic_order": "none", "dimensions_of_bonding": 3, "is_polar": false, "nearest_neighbours_Å": {"Ni–P": 2.24, "Mo–P": 2.46}, "neighbours": {"Mo": "7 P at 2.46 to 2.58 Å, 3 Ni (1 at 2.85, 1 at 2.92 and 1 at 2.94 Å) and 4 Mo (2 at 3.22 and 2 at 3.37 Å)", "Ni": "5 P (2 at 2.24, 1 at 2.29 and 2 at 2.32 Å), 2 Ni at 2.62 Å and 3 Mo (1 at 2.85, 1 at 2.92 and 1 at 2.94 Å)", "P1": "2 Ni at 2.24 Å and 4 Mo (2 at 2.46 and 2 at 2.49 Å)", "P2": "3 Ni (1 at 2.29 and 2 at 2.32 Å) and 3 Mo (2 at 2.53 and 1 at 2.58 Å)"}, "lowest_mixture_of_other_formulas": [{"formula": "MoP", "space_group": "P-6m2", "share_of_atoms": 0.5, "formation_energy_eV_per_atom": -0.709, "structure_is_from": "the Materials Project"}, {"formula": "Ni5P4", "space_group": "P6_3mc", "share_of_atoms": 0.375, "formation_energy_eV_per_atom": -0.504, "structure_is_from": "the Materials Project"}, {"formula": "NiP2", "space_group": "Pnnm", "share_of_atoms": 0.125, "formation_energy_eV_per_atom": -0.436, "structure_is_by_analogy": true}], "energy_above_that_mixture_meV_per_atom": 61}, "notes_on_the_results": {"notes": ["Through its 7 P, Mo shares faces with 2 Mo and 1 Ni, edges with 4 Mo and 2 Ni, and corners with 4 Mo and 10 Ni. Through its 5 P, Ni shares a face with 1 Mo, edges with 2 Mo and 4 Ni, and corners with 10 Mo.", "The crystal lies 91 meV per atom above another structure of this formula, one from the Materials Project in space group P6_3/mmc. That structure has a formation energy of −0.628 eV per atom and 13.4 Å³ per atom, and is listed with 8 atoms in its primitive cell. On its own mesh of k-points, that structure's gap is zero in r²SCAN. The Materials Project or the COD lists a sample in that space group.", "The NiP₂ in the mixture lies 20 meV per atom below a measured form, which is in space group C2/c (COD 1526196).", "No lower state came from starting with parallel or opposed spins."]}, "run_times": {"relaxation_and_ground_state": ["The learned potential PET-OMat, first guess at the structure, which DFT may not use (16 atoms): 7 s on 4 vCPUs (AMD EPYC).", "r²SCAN single point, 3 runs (16 atoms): from 19 s (160 k-points, light settings) to 31 s (192 k-points, light settings) on 4 vCPUs (Intel Xeon), summing to 75 s.", "r²SCAN single point, 9 runs: from 10 s (16 atoms, 160 k-points, spin-polarised, light settings) to 38 s (32 atoms, 96 k-points, spin-polarised, light settings) on 16 vCPUs (Intel Xeon), summing to 2.8 min.", "r²SCAN relaxation (16 atoms, 216 k-points, 7 steps): 18 s on 16 vCPUs (Intel Xeon).", "r²SCAN single point with band energies (16 atoms, 216 k-points, bands at 202 k-points): 16 s on 16 vCPUs (Intel Xeon).", "Together these used 59 vCPU-minutes."]}}